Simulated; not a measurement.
{"formula": "BiSn4Te5", "space_group": "I4/m", "property": "plasma frequency and Fermi velocity", "method": {"name": "r²SCAN+rVV10", "program": "The DFT code and BoltzTraP2 26.3.1", "known_error": "In our tests on 28 metals, its plasma frequencies missed the measured ones by 13% in the median and were mostly too high, most of all in the magnets Fe and FeSn, at 1.7 and 2.6 times the measured."}, "notes": ["BoltzTraP2 interpolated the bands from 1998 irreducible k-points. The sums over the Fermi surface are at 300 K, without spin–orbit coupling. The plasma frequency is Drude's, unscreened. All electrons are taken to have one mean free path λ, which isn't calculated. Correlations that make electrons heavier are left out."], "values": {"plasma_frequency_eV": 3.92, "rms_fermi_velocity_1e5_m_per_s": 6.25, "resistivity_times_mean_free_path_1e-16_ohm_m2": 22.2, "lowest_plasma_frequency_eV": 3.84, "highest_plasma_frequency_eV": 3.97, "resistivity_times_mean_free_path_along_best_axis_1e-16_ohm_m2": 20.5, "resistivity_times_mean_free_path_along_worst_axis_1e-16_ohm_m2": 26.6}, "structure": {"cell": {"a": 10.018, "c": 6.37}, "sites": [["Bi", "2a", 0, 0, 0], ["Sn", "8h", 0.1997, 0.3996, 0], ["Te", "2b", 0, 0, 0.5], ["Te", "8h", 0.0999, 0.6985, 0]], "relaxed_in": "r²SCAN+rVV10", "starting_structure": "a calculated one from the Alexandria database"}, "ground_state": {"method": "r²SCAN+rVV10", "program": "dft", "energy_above_hull_meV_per_atom": 52, "magnetic_order": "none"}, "notes_on_the_results": {"notes": ["The plasma frequency is 3.97 eV in the ab plane and 3.84 along c, with a root mean square of 3.92. On their own k-mesh, these sums have 0.48 states per eV and atom at the Fermi level.", "The resistivity times λ is 20.5 × 10⁻¹⁶ Ω m² in the ab plane and 26.6 along c, with a harmonic mean of 22.2.", "The remaining notes are on the crystal's structure and ground state.", "Spin–orbit coupling takes the ground state's density of states at the Fermi level from 0.47 to 0.27 per eV per atom."]}, "run_times": {"this_property": ["r²SCAN+rVV10 single point with band energies, 10 runs (10 atoms, 160 k-points): from 8 s (bands at 42 k-points) to 58 s (bands at 708 k-points) on 16 vCPUs (Intel Xeon), summing to 5.7 min.", "BoltzTraP2, band interpolation and Boltzmann transport, 5 runs (10 atoms): from 3 s (6 bands, 42 irreducible k-points) to 14 s (6 bands, 1,998 irreducible k-points) on 4 vCPUs (AMD EPYC), summing to 32 s.", "Together these used 93 vCPU-minutes."]}}